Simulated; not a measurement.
{"formula": "SnGeMoO6", "space_group": "P4_2nm", "property": "band gap and magnetic moments under pressure", "method": {"name": "r²SCAN, from cells of slightly less and more volume with the shape and atoms relaxed, at 0 K", "program": "dft", "known_error": "In our tests of r²SCAN on nine mostly stiff crystals without moments, the gap's dE/d ln V was on average 1.0 eV from the measured one and its dE/dP 7 meV per GPa, though a soft crystal's error per GPa can be many times that, and those tests say nothing of a magnet's slopes."}, "notes": ["The slopes leave out spin–orbit coupling, which can change them.", "The remaining notes are on the crystal's structure and ground state.", "r²SCAN can choose the wrong magnetic order, or give one to a crystal that really has none."], "caution": "Some of these results are doubtful; see the notes after them.", "structure": {"cell": {"a": 4.611, "c": 9.27}, "sites": [["Sn", "2a", 0, 0, 0], ["Ge", "2a", 0, 0, 0.3343], ["Mo", "2a", 0, 0, 0.6681], ["O", "4c", 0.1869, 0.1869, 0.4921], ["O", "4c", 0.1931, 0.1931, 0.177], ["O", "4c", 0.2079, 0.2079, 0.832]], "relaxed_in": "r²SCAN", "starting_structure": "a calculated one from the Alexandria database"}, "values": {"gap_slope_with_pressure_meV_per_GPa": null, "gap_slope_with_log_volume_eV": null, "least_direct_gap_slope_with_log_volume_eV": null, "log_moment_slope_with_log_volume": null, "hydrostatic_bulk_modulus_GPa": null}, "ground_state": {"method": "r²SCAN", "program": "dft", "energy_above_hull_meV_per_atom": 84, "band_gap_eV": 0.52, "band_gap_with_spin_orbit_eV": 0.52, "magnetic_order": "antiferromagnetic"}, "notes_on_the_results": {"notes": ["Under pressure the cell has a strain that costs next to nothing, so no slope is given.", "Its elastic constants didn't settle whether the structure is mechanically stable, and these results are for it with its symmetry kept.", "The remaining notes are on the crystal's structure and ground state.", "In its magnetic order, a distortion strains the crystal by up to 0.6% and shifts atoms by up to 0.02 Å, which is averaged out in the structure that is given.", "Without a U, the gap in r²SCAN of a compound with moments on an open d shell can be several times too narrow."]}, "run_times": {"this_property": ["r²SCAN relaxation in a fixed cell, 5 runs (36 atoms, 96 k-points, spin-polarised): from 71 s (2 steps) to 4.3 min (10 steps) on 16 vCPUs (AMD EPYC), summing to 12 min."]}}